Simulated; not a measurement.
{"material": "amorphous SiO₂/largely crystalline HfO₂ with an oxide layer of 50% Ce and 50% Y", "family": "dipole layers between amorphous silica and largely crystalline hafnia", "design": {"dopant": "Y", "codopant": "Ce", "share": 50}, "added_cations_1e14_per_cm2": {"Ce": 3.63, "Y": 3.63}, "method": "Learned potentials made this structure. NEP89 quenched the two films, and PET-MAD relaxed them, and then, with every mass set to 25 u, melted the middle of the stack at 5000 K, held it at 3200 K for 4.5 ps, cooled it to 1400 K in 9 ps and then to 100 K, and relaxed it. r²SCAN at 500 eV (PAW, Γ point, dipole correction) then relaxed it for up to 12 steps, towards 0.12 eV/Å. Atoms tagged 0 stayed where the potentials put them, and those tagged 2 moved as one body. The undoped stacks' and crystalline oxides' values were calculated beforehand in the DFT code, with the same PAW files. A threshold shift is the vacuum step of a blank, which is the same stack with a layer of HfO₂, less this stack's.", "check_against_measurements": "This method missed its check: for six elements, differences between mean shifts were 0.32 V off, where 0.25 was allowed and predicting no change gives 0.44. That supports a large change's direction, and not its size. The other quantities are unchecked. No measured shift was compared for Ce. Measured with Y alone, in other stacks: −0.14 V for 0.1 nm of its oxide, and −0.22 V for 0.7 nm (Zheng et al., IEEE Transactions on Electron Devices, 2022).", "limits": "There is no silicon channel, gate metal or fixed charge, and the layer was put at the interface by hand. The potentials have no explicit long-range electrostatics. PET-MAD's energies favour large dipoles more than r²SCAN's do, so it probably exaggerates differences between layers. The slab's free faces can set its gap. The melt's height is fixed by an assumed volume for each oxide, which the added thickness mostly repeats.", "note": "This is one small glass. Its step scatters from glass to glass by 0.6 to 1.2 V, depending on the layer, so only the mean of many is a prediction. A state's shares are as the DFT code divides it among the atoms, and another division would give other shares.", "zero_of_the_shifts": "The blank only adds HfO₂ to HfO₂, which should shift nothing, yet its vacuum step lies 0.26 ± 0.05 V from that of the stack with no layer, for an unknown cause. So the zero of these shifts is unsure by about that much, and those from the blank were mostly more negative than the measured ones.", "threshold_shift_of_all_cells_V": {"mean": -0.413, "standard_error": 0.062, "cells": 125, "mean_from_the_stack_with_no_layer": -0.145}, "r2SCAN": {"vacuum_step_hafnia_less_silica_eV": -1.383, "slab_gap_eV": 1.258, "highest_filled_state_shares": {"Si": 0.03, "O": 0.93, "Hf": 0.02, "Y": 0.01, "Ce": 0.02}, "lowest_empty_state_shares": {"Si": 0.0, "O": 0.03, "Hf": 0.0, "Y": 0.0, "Ce": 0.96}, "threshold_shift_V": -0.47, "largest_force_left_eV_per_angstrom": 0.081, "dopants": {"Ce": {"effective_coordination_number": 4.0, "oxygen_bond_angstrom": 2.185, "share_of_its_oxygens_on_Si": 0.53, "share_of_its_oxygens_on_Hf": 0.41}, "Y": {"effective_coordination_number": 5.71, "oxygen_bond_angstrom": 2.302, "share_of_its_oxygens_on_Si": 0.43, "share_of_its_oxygens_on_Hf": 0.52}}, "Si_O_Si_bridges": 39, "oxygens_on_one_Si": 18, "O_O_bonds": 0}, "structure_from_the_learned_potentials": {"cell_angstrom": [10.5, 10.5, 29.0], "elements": "Si Si Si O O O O O Si O O O O O O O O O Si O Si O O O Si O O O O O Si O Si O O Si Si O Si Si Si O O O Si O O O Si O O Si O Si Si O O O O O O O O Si O O O Si Si O Si Si Hf O O Hf Hf O Hf O O O O O O Hf O Hf O Hf Hf O O Hf Hf O O O O Hf O O Hf O O O O Hf Hf Hf O Hf O O O O O Hf O O O O O Hf O Hf Hf O Hf O O O Hf O Hf O O O O O Hf O O O O Y O O Y Ce O O Ce O Ce O O O Y Ce O O O O O Y", "tags": "1010001100100101101101001010101101011000111101100110110100011001010110001221222122211212222212121222111211211122111121211121212211112222212111211111111111111111111111", "positions_angstrom": [[5.089, 8.716, 10.849], [5.356, 6.507, 5.714], [4.022, 0.993, 9.37], [4.18, 5.397, 5.553], [1.628, 4.806, 5.482], [1.114, 8.47, 7.648], [4.569, 2.209, 10.412], [4.628, 4.413, 11.8], [8.049, 5.33, 5.926], [6.78, 2.412, 8.379], [9.47, 9.923, 11.915], [6.089, 2.103, 5.862], [2.906, 4.525, 7.778], [2.367, 3.126, 11.749], [0.042, 10.028, 5.85], [8.662, 7.429, 12.911], [6.679, 5.805, 11.426], [6.75, 5.894, 5.121], [3.388, 5.495, 8.965], [5.994, 9.109, 12.087], [1.043, 8.726, 6.056], [5.724, 8.141, 9.454], [2.514, 9.02, 5.497], [9.442, 9.755, 8.182], [0.94, 1.816, 9.219], [4.476, 9.098, 7.4], [4.344, 7.251, 11.296], [7.927, 3.803, 6.435], [3.067, 8.751, 13.817], [8.487, 1.21, 6.631], [1.449, 4.185, 10.865], [1.554, 10.411, 12.324], [0.017, 8.71, 8.806], [0.401, 4.712, 11.964], [3.513, 2.834, 5.841], [0.392, 10.305, 11.214], [9.288, 8.887, 13.208], [0.571, 7.324, 5.396], [4.574, 1.642, 6.214], [4.758, 7.742, 8.234], [3.983, 2.929, 11.8], [2.418, 1.189, 9.34], [4.316, 10.084, 10.171], [4.348, 2.114, 13.115], [0.358, 5.767, 5.835], [0.877, 3.386, 9.564], [0.791, 9.192, 10.126], [5.62, 6.753, 7.297], [9.351, 6.058, 8.361], [2.379, 5.342, 10.224], [8.733, 5.059, 9.516], [4.083, 9.208, 5.82], [4.919, 5.058, 9.277], [1.597, 6.306, 16.314], [9.804, 0.37, 7.054], [9.725, 7.378, 9.206], [4.896, 7.964, 5.095], [0.142, 5.61, 7.456], [4.504, 1.344, 7.818], [0.066, 1.18, 10.446], [5.174, 6.258, 13.569], [0.369, 1.413, 7.758], [4.37, 0.25, 5.396], [5.146, 5.98, 11.993], [9.456, 5.36, 5.1], [3.74, 9.62, 17.744], [3.315, 7.041, 8.401], [1.694, 9.533, 13.699], [5.007, 2.097, 14.641], [8.207, 6.273, 7.247], [3.06, 4.377, 6.154], [7.349, 2.369, 6.843], [8.414, 4.828, 16.062], [9.887, 5.308, 23.849], [6.39, 8.115, 23.904], [7.805, 10.251, 19.804], [1.141, 9.266, 23.473], [9.889, 0.058, 23.85], [8.138, 4.015, 23.478], [9.705, 2.667, 16.61], [1.139, 7.796, 22.082], [1.137, 5.272, 21.891], [2.888, 5.308, 23.844], [2.586, 5.343, 15.509], [0.294, 8.686, 13.8], [2.889, 1.432, 22.374], [2.166, 7.854, 16.397], [8.141, 9.265, 23.477], [6.386, 2.865, 23.905], [6.388, 1.429, 22.38], [1.138, 4.016, 23.472], [8.136, 2.544, 22.091], [3.042, 9.249, 20.091], [2.89, 6.682, 22.374], [6.57, 2.551, 18.426], [4.647, 0.021, 21.892], [9.129, 4.204, 14.138], [2.89, 8.118, 23.9], [4.644, 5.272, 21.893], [4.639, 4.016, 23.475], [7.034, 3.67, 16.83], [3.174, 4.204, 19.342], [1.314, 10.417, 19.798], [8.14, 7.795, 22.088], [6.345, 1.31, 20.277], [5.164, 8.104, 15.578], [8.138, 5.269, 21.894], [1.301, 5.198, 19.766], [8.034, 5.426, 19.7], [2.869, 7.922, 18.497], [4.642, 7.796, 22.086], [9.887, 1.43, 22.377], [2.849, 6.597, 20.246], [0.767, 3.499, 18.974], [9.94, 0.901, 20.2], [6.104, 4.227, 19.375], [8.138, 0.02, 21.895], [3.745, 9.419, 15.669], [6.388, 5.306, 23.851], [8.014, 1.058, 18.268], [10.231, 1.666, 14.104], [1.715, 2.609, 15.85], [1.137, 0.021, 21.89], [0.257, 0.922, 15.96], [9.892, 8.117, 23.9], [4.585, 0.059, 19.595], [4.643, 9.266, 23.475], [1.137, 2.545, 22.083], [9.763, 2.25, 18.58], [9.943, 6.114, 20.202], [6.437, 6.547, 20.29], [9.798, 9.763, 16.517], [6.39, 6.679, 22.378], [4.64, 2.546, 22.085], [9.888, 6.681, 22.376], [6.389, 0.056, 23.853], [2.89, 0.058, 23.843], [8.456, 3.485, 19.367], [2.887, 2.868, 23.898], [1.01, 1.002, 17.994], [4.668, 5.536, 19.699], [2.798, 1.302, 20.102], [9.889, 2.867, 23.902], [8.767, 8.648, 19.161], [4.62, 3.428, 15.447], [2.743, 2.558, 17.991], [0.078, 5.913, 15.816], [6.113, 9.343, 19.504], [4.941, 5.649, 15.693], [0.813, 3.793, 14.472], [4.349, 6.509, 17.975], [6.64, 2.013, 14.347], [9.782, 7.972, 17.561], [1.455, 6.184, 17.984], [8.265, 1.667, 13.193], [7.186, 6.102, 15.31], [7.829, 3.185, 11.647], [4.774, 1.666, 18.215], [6.576, 8.055, 13.947], [6.666, 3.967, 9.869], [1.79, 10.45, 15.066], [8.544, 5.951, 17.813], [8.197, 9.727, 14.059], [0.965, 8.719, 18.779], [4.588, 0.672, 15.292], [8.777, 5.326, 12.112]]}, "structure_after_r2SCAN": {"cell_angstrom": [10.5, 10.5, 29.0], "elements": "Si Si Si O O O O O Si O O O O O O O O O Si O Si O O O Si O O O O O Si O Si O O Si Si O Si Si Si O O O Si O O O Si O O Si O Si Si O O O O O O O O Si O O O Si Si O Si Si Hf O O Hf Hf O Hf O O O O O O Hf O Hf O Hf Hf O O Hf Hf O O O O Hf O O Hf O O O O Hf Hf Hf O Hf O O O O O Hf O O O O O Hf O Hf Hf O Hf O O O Hf O Hf O O O O O Hf O O O O Y O O Y Ce O O Ce O Ce O O O Y Ce O O O O O Y", "tags": "1010001100100101101101001010101101011000111101100110110100011001010110001221222122211212222212121222111211211122111121211121212211112222212111211111111111111111111111", "positions_angstrom": [[5.08, 8.812, 10.797], [5.356, 6.507, 5.714], [3.999, 1.056, 9.355], [4.18, 5.397, 5.553], [1.628, 4.806, 5.482], [1.114, 8.47, 7.648], [4.569, 2.301, 10.348], [4.564, 4.52, 11.774], [8.049, 5.33, 5.926], [6.78, 2.412, 8.379], [9.44, 10.044, 11.842], [6.089, 2.103, 5.862], [2.906, 4.525, 7.778], [2.35, 3.17, 11.67], [0.042, 10.028, 5.85], [8.68, 7.561, 12.756], [6.638, 5.876, 11.371], [6.75, 5.894, 5.121], [3.364, 5.51, 8.954], [6.027, 9.269, 11.979], [1.043, 8.726, 6.056], [5.729, 8.184, 9.433], [2.514, 9.02, 5.497], [9.442, 9.755, 8.182], [0.923, 1.895, 9.186], [4.476, 9.098, 7.4], [4.333, 7.364, 11.276], [7.927, 3.803, 6.435], [3.071, 9.022, 13.707], [8.487, 1.21, 6.631], [1.423, 4.235, 10.825], [1.505, 10.621, 12.242], [0.017, 8.71, 8.806], [0.382, 4.784, 11.92], [3.513, 2.834, 5.841], [0.361, 10.419, 11.138], [9.296, 8.992, 13.119], [0.571, 7.324, 5.396], [4.574, 1.642, 6.214], [4.758, 7.742, 8.234], [3.964, 3.022, 11.722], [2.398, 1.277, 9.343], [4.282, 10.148, 10.134], [4.408, 2.178, 12.987], [0.358, 5.767, 5.835], [0.836, 3.468, 9.513], [0.775, 9.251, 10.116], [5.62, 6.753, 7.297], [9.351, 6.058, 8.361], [2.35, 5.406, 10.21], [8.735, 5.073, 9.517], [4.083, 9.208, 5.82], [4.892, 5.09, 9.281], [1.583, 6.682, 16.251], [9.804, 0.37, 7.054], [9.741, 7.371, 9.22], [4.896, 7.964, 5.095], [0.142, 5.61, 7.456], [4.504, 1.344, 7.818], [-0.008, 1.273, 10.369], [5.138, 6.376, 13.52], [0.369, 1.413, 7.758], [4.37, 0.25, 5.396], [5.114, 6.069, 11.952], [9.456, 5.36, 5.1], [3.703, 10.039, 17.602], [3.315, 7.041, 8.401], [1.674, 9.754, 13.613], [5.026, 2.308, 14.518], [8.207, 6.273, 7.247], [3.06, 4.377, 6.154], [7.349, 2.369, 6.843], [8.39, 5.225, 15.983], [9.773, 5.86, 23.679], [6.276, 8.667, 23.734], [7.722, 10.804, 19.634], [1.027, 9.818, 23.303], [9.775, 0.61, 23.68], [8.024, 4.568, 23.308], [9.664, 3.261, 16.394], [1.025, 8.348, 21.913], [1.023, 5.824, 21.721], [2.774, 5.86, 23.674], [2.586, 5.6, 15.637], [0.308, 8.84, 13.708], [2.775, 1.985, 22.204], [2.143, 8.228, 16.251], [8.027, 9.817, 23.308], [6.272, 3.418, 23.735], [6.274, 1.981, 22.21], [1.024, 4.568, 23.303], [8.023, 3.097, 21.921], [2.931, 9.777, 19.947], [2.776, 7.234, 22.205], [6.446, 3.044, 18.266], [4.533, 0.574, 21.722], [9.15, 4.692, 14.055], [2.776, 8.67, 23.73], [4.53, 5.825, 21.723], [4.525, 4.568, 23.305], [6.815, 4.247, 16.665], [3.052, 4.706, 19.205], [1.197, 10.936, 19.644], [8.026, 8.347, 21.919], [6.249, 1.862, 20.098], [5.162, 8.36, 15.474], [8.024, 5.821, 21.724], [1.198, 5.674, 19.638], [7.927, 5.929, 19.551], [2.774, 8.404, 18.388], [4.528, 8.349, 21.916], [9.773, 1.982, 22.207], [2.74, 7.109, 20.098], [0.654, 4.005, 18.791], [9.823, 1.457, 20.027], [5.997, 4.72, 19.226], [8.024, 0.572, 21.725], [3.766, 9.675, 15.558], [6.274, 5.858, 23.682], [7.912, 1.584, 18.057], [10.021, 1.942, 13.993], [1.666, 2.912, 15.646], [1.023, 0.574, 21.721], [0.242, 1.283, 15.783], [9.778, 8.67, 23.731], [4.482, 0.56, 19.428], [4.529, 9.818, 23.305], [1.023, 3.097, 21.914], [9.664, 2.755, 18.37], [9.829, 6.645, 20.027], [6.333, 7.06, 20.115], [9.71, 10.207, 16.373], [6.276, 7.232, 22.208], [4.526, 3.099, 21.915], [9.774, 7.233, 22.206], [6.275, 0.608, 23.684], [2.776, 0.611, 23.673], [8.354, 4.003, 19.138], [2.773, 3.42, 23.729], [0.889, 1.491, 17.825], [4.57, 6.022, 19.566], [2.674, 1.823, 19.918], [9.775, 3.42, 23.732], [8.721, 9.218, 19.033], [4.585, 3.669, 15.227], [2.625, 3.064, 17.843], [0.089, 6.279, 15.69], [6.036, 9.887, 19.35], [5.0, 5.833, 15.658], [0.703, 4.225, 14.419], [4.243, 6.977, 17.859], [6.67, 2.207, 14.262], [9.707, 8.42, 17.459], [1.306, 6.705, 17.897], [8.158, 1.612, 13.002], [7.207, 6.474, 15.146], [7.782, 3.245, 11.605], [4.65, 2.172, 18.051], [6.543, 8.204, 13.845], [6.65, 4.01, 9.823], [1.714, 10.721, 14.942], [8.464, 6.457, 17.656], [8.196, 9.821, 13.979], [0.889, 9.248, 18.6], [4.611, 0.918, 15.218], [8.755, 5.492, 11.976]]}, "run_times": ["melt and quench of 2 cells with the learned potential PET-MAD, 64 runs (166 atoms): 2,122 to 6,489 s each on 4 vCPUs (AMD EPYC, Intel Xeon).", "r²SCAN relaxation, 128 runs (166 atoms): 437 to 18,633 s each on 16 vCPUs (AMD EPYC, Intel Xeon).", "HSE06 single point, 4 runs (166 atoms): 492 to 839 s each on 16 vCPUs (AMD EPYC)."]}